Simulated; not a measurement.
{"formula": "La3Ag3Bi4", "space_group": "I-43d", "property": "band gap under pressure", "method": {"name": "r²SCAN+rVV10, from cells of slightly less and more volume with the shape and atoms relaxed, at 0 K", "program": "dft", "known_error": "In our tests of r²SCAN on nine mostly stiff crystals without moments, the gap's dE/d ln V was on average 1.0 eV from the measured one and its dE/dP 7 meV per GPa, though a soft crystal's error per GPa can be many times that."}, "notes": ["The remaining notes are on the crystal's structure and ground state.", "The ground state's band edges weren't searched for again with spin–orbit coupling, so its gap with that may be too wide. The ground state's two gaps alone don't show whether spin–orbit coupling has inverted the bands.", "With spin–orbit coupling a gap in r²SCAN+rVV10 is usually too narrow, unless the bands are inverted, so it needn't be nearer the real one than the gap without."], "caution": "Some of these results are doubtful; see the notes after them.", "structure": {"cell": {"a": 10.351}, "sites": [["La", "12a", 0.375, 0, 0.25], ["Ag", "12b", 0.875, 0, 0.25], ["Bi", "16c", 0.085, 0.085, 0.085]], "relaxed_in": "r²SCAN+rVV10", "starting_structure": "a calculated one from the Alexandria database"}, "values": {"gap_slope_with_pressure_meV_per_GPa": -2.9, "gap_slope_with_log_volume_eV": 0.19, "least_direct_gap_slope_with_log_volume_eV": -1.2, "hydrostatic_bulk_modulus_GPa": 65.6}, "ground_state": {"method": "r²SCAN+rVV10", "program": "dft", "energy_above_hull_meV_per_atom": 38, "band_gap_eV": 0.65, "band_gap_with_spin_orbit_eV": 0.41, "magnetic_order": "none"}, "notes_on_the_results": {"notes": ["With 2% less and more volume (steps of 0.02 in ln V), and the shape and atoms relaxed, the pressure changes by +1.38 and −1.25 GPa, which is a bulk modulus of 65.6 GPa.", "The r²SCAN+rVV10 gap changes by −7 meV when squeezed and by +1 meV when stretched, so dE/d ln V is 0.19 eV and dE/dP is −2.9 meV per GPa. The two sides differ, so that slope is rough.", "The least direct gap changes by +24 meV when squeezed and by −24 meV when stretched, so its dE/d ln V is −1.20 eV and its dE/dP is 18.3 meV per GPa.", "A slope of under 1 eV in the volume is within the method's error, so even its sign is unsure.", "Spin–orbit coupling may invert the bands, and these values, which leave it out, could then be far off.", "The remaining notes are on the crystal's structure and ground state.", "At its size, the gap in r²SCAN+rVV10 is typically 20 to 40% too narrow, by our tests, and can be under half the real one."]}, "run_times": {"this_property": ["r²SCAN+rVV10 relaxation in a fixed cell, 3 runs (20 atoms, 5×5×5 k-mesh): from 21 s (1 step) to 33 s (3 steps) on 16 vCPUs (AMD EPYC), summing to 77 s.", "r²SCAN+rVV10 single point with band energies, 5 runs (20 atoms, 4×4×4 k-mesh, bands at 9 k-points): 13 to 16 s each on 16 vCPUs (AMD EPYC), summing to 71 s.", "Together these used 39 vCPU-minutes."]}}